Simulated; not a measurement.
{"material": "amorphous Ge₁₇Te₆₃Se₂₀", "nominal_atomic_percent": {"Ge": 17.0, "Se": 20.0, "Te": 63.0}, "how_its_cells_were_made": "A learned potential (a NEP) cooled 6 melts of about 100 atoms (starting temperature 1200 K) at 0.7 K/ps, under 0.3 GPa, and another, PET-MAD, annealed them. VASP, in r²SCAN+rVV10 without spin, then relaxed each glass's atoms and volume at 0 K. The melts were cooled under a load, which was chosen to bring six trial glasses near their measured densities. So fast a quench leaves more disorder than a real glass has, and the composition may really crystallise or unmix.", "cells": 6, "density": {"method": "The volume that VASP's r²SCAN+rVV10 gave after the learned potential's quench.", "known_error": "It was about 4% under the measured density in 32 chalcogenide glasses and films.", "g_per_cm3": 5.2}, "thermal_conductivity": {"method": "Calculated by the harmonic theory of Allen and Feldman, in r²SCAN+rVV10 without spin, by our plane-wave PAW DFT code. That relaxed each cell's atoms again at its volume, to 0.003 eV/Å, and found its force constants by perturbation theory, at 300 eV and Γ. They were interpolated to 4×4×4 wavevectors, with the long-ranged forces of the Born charges. Those forces are left out in cells 1, 2, 4 and 5, where the filled and empty levels at that k-point, which may be a defect's, lie within 0.5 eV, and the levels there are smeared by 0.05 eV. A mode's diffusivity sums its couplings to the others by the heat flux, and we gave that sum's delta function a Gaussian's standard deviation of 0.28 to 0.29 meV, which is four spacings of the lower half of the modes. The modes have Bose–Einstein statistics, and the structure is frozen at every temperature. Anharmonicity, the long free paths of sound waves, any electrons' heat and a film's interfaces are left out.", "known_error": "It usually reads low, and it failed its check on changes. For about 35 chalcogenide glasses and films at room temperature, it gave a median of about 0.75 of the measured value, and 0.6 to 1.15 for eight in ten. Most bulk selenides read about 0.7, as did Ge₂Sb₂Te₅, the best-measured film, while one laboratory's films and two Te-rich glasses mostly read high. It followed the changes among bulk Ge–Ga–Se glasses, but among like tellurides it did worse than assuming none. Other temperatures are unchecked, and many such glasses soften or crystallise below 600 K.", "numerical_tests": "In tests on about ten chalcogenide cells, another k-point moved the value at 300 K by up to 4%, and the recommended 500 eV by about 1% at most. Leaving out the Born charges' forces lowered it by 2 to 6%. VASP's force constants, with our own sum, gave 7% more in one cell. Twice the atoms moved GeSe₂'s by −1 ± 3%.", "cautions": ["Some of these results are doubtful; see the notes after them."], "at_300_k_w_per_m_k": 0.122, "its_standard_error_over_the_cells": 0.002, "by_cell_at_300_k_w_per_m_k": {"1": 0.12, "2": 0.122, "3": 0.125, "4": 0.133, "5": 0.118, "6": 0.116}, "thermal_diffusivity_at_300_k_mm2_per_s": 0.106, "by_temperature_w_per_m_k": {"100 K": 0.116, "150 K": 0.12, "200 K": 0.121, "250 K": 0.122, "300 K": 0.122, "400 K": 0.122, "500 K": 0.123, "600 K": 0.123}, "notes_on_the_results": {"cautions": ["In cell 1, some interpolated modes away from Γ are imaginary, and are left out."]}}, "minimum_thermal_conductivity": {"method": "Cahill and Pohl's formula, for comparison, with the speeds of sound from Voigt's averages of VASP's r²SCAN+rVV10 elastic constants. For those a learned potential proposed how the ions follow a strain.", "known_error": "It reads high. For about 35 chalcogenides, the value at 300 K was a median 1.3 times the measured one, and 1.1 to 2.1 for eight in ten. Such cells' Young's moduli average about 14% under the measured ones, so the speeds are probably a little low.", "longitudinal_and_transverse_speeds_km_per_s": [2.13, 1.17], "at_300_k_w_per_m_k": 0.23, "at_high_temperature_w_per_m_k": 0.23}, "thermodynamics": {"method": "Our harmonic sums over the same r²SCAN+rVV10 modes of our DFT code, at constant volume.", "known_error": "They weren't checked against measurements. They leave out anharmonicity, expansion, the glass transition and the configurational entropy.", "heat_capacity_j_per_g_k": {"100 K": 0.18, "150 K": 0.203, "200 K": 0.214, "250 K": 0.219, "300 K": 0.222, "400 K": 0.225, "500 K": 0.227, "600 K": 0.228}, "vibrational_entropy_at_300_k_j_per_k_and_mole_of_atoms": 47.5, "zero_point_energy_mev_per_atom": 20.7}, "vibrations": {"method": "Our sums over the same harmonic r²SCAN+rVV10 modes and Allen–Feldman diffusivities of our DFT code, with the cells pooled. A participation ratio is 1 where all atoms share a mode's energy equally.", "known_error": "They weren't checked against measurements. In four cells of various glasses, VASP's wavenumbers agreed within about 5 cm⁻¹ (root mean square). So small a cell describes the lowest band poorly, and overstates a localised mode's participation ratio.", "columns": ["per cent of the modes", "their mean diffusivity in mm²/s", "per cent of the conductivity at 300 K", "their mean participation ratio at Γ", "per cent of the infrared intensity at Γ, by the Born charges of cells 3 and 6"], "by_wavenumber_per_cm": {"0 to 20": [4.1, 0.401, 15.9, 0.39, 0.7], "20 to 40": [12.5, 0.24, 29.2, 0.44, 3.5], "40 to 60": [14.8, 0.171, 24.7, 0.44, 6.4], "60 to 80": [14.8, 0.119, 17.2, 0.43, 7.2], "80 to 100": [11.0, 0.068, 7.2, 0.31, 10.1], "100 to 120": [5.3, 0.031, 1.6, 0.17, 7.1], "120 to 140": [4.6, 0.024, 1.0, 0.12, 6.1], "140 to 160": [6.5, 0.02, 1.2, 0.13, 7.7], "160 to 180": [6.6, 0.015, 0.9, 0.11, 4.6], "180 to 200": [3.6, 0.005, 0.2, 0.06, 5.4], "200 to 220": [3.7, 0.005, 0.2, 0.04, 6.8], "220 to 240": [4.1, 0.006, 0.2, 0.05, 8.7], "240 to 260": [3.5, 0.008, 0.2, 0.06, 16.4], "260 to 280": [2.4, 0.007, 0.1, 0.06, 4.9], "280 to 300": [2.3, 0.006, 0.1, 0.06, 3.7], "300 to 320": [0.3, 0.002, 0.0, 0.05, 0.7]}}, "run_times": ["r²SCAN+rVV10 relaxation, perturbation theory and Allen–Feldman sums in our DFT code, 4 runs (100 atoms): 2,969 to 3,593 s each on 16 vCPUs (AMD EPYC).", "r²SCAN+rVV10 relaxation, perturbation theory with a field and Allen–Feldman sums in our DFT code, 2 runs (100 atoms): 3,095 to 3,215 s each on 16 vCPUs (AMD EPYC)."]}